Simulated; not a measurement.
{"material": "amorphous SiO₂/largely crystalline HfO₂ with an oxide layer of 50% In and 50% Ti", "family": "dipole layers between amorphous silica and largely crystalline hafnia", "design": {"dopant": "In", "codopant": "Ti", "share": 50}, "added_cations_1e14_per_cm2": {"In": 3.63, "Ti": 3.63}, "method": "Learned potentials made this structure. NEP89 quenched the two films, and PET-MAD relaxed them, and then, with every mass set to 25 u, melted the middle of the stack at 5000 K, held it at 3200 K for 4.5 ps, cooled it to 1400 K in 9 ps and then to 100 K, and relaxed it. r²SCAN at 500 eV (PAW, Γ point, dipole correction) then relaxed it for up to 12 steps, towards 0.12 eV/Å. Atoms tagged 0 stayed where the potentials put them, and those tagged 2 moved as one body. The undoped stacks' and crystalline oxides' values were calculated beforehand in the DFT code, with the same PAW files. A threshold shift is the vacuum step of a blank, which is the same stack with a layer of HfO₂, less this stack's.", "check_against_measurements": "This method missed its check: for six elements, differences between mean shifts were 0.32 V off, where 0.25 was allowed and predicting no change gives 0.44. That supports a large change's direction, and not its size. The other quantities are unchecked. No measured shift was compared for In. Measured with Ti alone, in other stacks: about +0.25 V for 1 nm of its oxide (Maeng et al., Applied Physics Letters 96, 082905, 2010).", "limits": "There is no silicon channel, gate metal or fixed charge, and the layer was put at the interface by hand. The potentials have no explicit long-range electrostatics. PET-MAD's energies favour large dipoles more than r²SCAN's do, so it probably exaggerates differences between layers. The slab's free faces can set its gap. The melt's height is fixed by an assumed volume for each oxide, which the added thickness mostly repeats.", "note": "This is one small glass. Its step scatters from glass to glass by 0.6 to 1.2 V, depending on the layer, so only the mean of many is a prediction. A state's shares are as the DFT code divides it among the atoms, and another division would give other shares.", "zero_of_the_shifts": "The blank only adds HfO₂ to HfO₂, which should shift nothing, yet its vacuum step lies 0.26 ± 0.05 V from that of the stack with no layer, for an unknown cause. So the zero of these shifts is unsure by about that much, and those from the blank were mostly more negative than the measured ones. This layer's mean shift is negative from the blank and positive from the stack with no layer, so the calculation doesn't show which way it moves a threshold.", "threshold_shift_of_all_cells_V": {"mean": -0.048, "standard_error": 0.059, "cells": 126, "mean_from_the_stack_with_no_layer": 0.223}, "r2SCAN": {"vacuum_step_hafnia_less_silica_eV": -1.393, "slab_gap_eV": 3.487, "highest_filled_state_shares": {"O": 0.95, "Si": 0.0, "Hf": 0.04, "Ti": 0.0, "In": 0.0}, "lowest_empty_state_shares": {"O": 0.22, "Si": 0.0, "Hf": 0.04, "Ti": 0.7, "In": 0.04}, "threshold_shift_V": -0.225, "largest_force_left_eV_per_angstrom": 0.246, "dopants": {"In": {"effective_coordination_number": 4.32, "oxygen_bond_angstrom": 2.089, "share_of_its_oxygens_on_Si": 0.33, "share_of_its_oxygens_on_Hf": 0.67}, "Ti": {"effective_coordination_number": 4.29, "oxygen_bond_angstrom": 1.874, "share_of_its_oxygens_on_Si": 0.25, "share_of_its_oxygens_on_Hf": 0.7}}, "Si_O_Si_bridges": 41, "oxygens_on_one_Si": 15, "O_O_bonds": 0}, "structure_from_the_learned_potentials": {"cell_angstrom": [10.5, 10.5, 29.0], "elements": "O O O O O O Si Si O Si Si O Si Si O O O Si O O O O O Si O Si O O O O O O Si O O Si Si Si O Si O O O O Si O O O Si O O Si Si Si O Si O O O Si O Si O O O Si O O O Si O O O Hf O Hf O O Hf O O O O O Hf Hf O O O O O O Hf O Hf O O O O Hf O O O O O O Hf Hf Hf Hf O O Hf O O O Hf Hf O O O Hf O O O Hf Hf Hf O Hf O O O Hf Hf O O Hf O O O O O Hf Ti O O In Ti O O Ti In O In In O O O O O O O O O Ti", "tags": "0100101101011100000011111000011001011101100101010000111000100011111111112112211222121222121121121111222111121211222221222121222221211211121121111111111111111111111111", "positions_angstrom": [[6.141, 8.973, 7.425], [9.544, 5.425, 10.85], [9.391, 1.949, 9.185], [10.166, 5.298, 6.379], [0.716, 7.866, 10.1], [6.963, 2.756, 8.537], [8.339, 3.18, 9.272], [0.595, 9.433, 14.056], [1.742, 6.793, 5.607], [4.779, 8.679, 10.587], [8.683, 5.002, 6.985], [8.962, 0.455, 11.282], [8.066, 4.942, 11.378], [3.41, 9.46, 18.719], [5.403, 3.307, 6.58], [3.148, 7.397, 7.784], [1.824, 9.548, 8.108], [3.17, 6.574, 6.379], [3.683, 3.306, 8.557], [4.172, 9.455, 9.174], [6.412, 8.639, 10.995], [8.351, 1.936, 13.498], [8.992, 8.164, 11.826], [3.035, 3.822, 10.027], [4.546, 7.098, 10.291], [0.199, 6.823, 6.129], [8.494, 9.266, 6.701], [4.538, 7.1, 5.651], [6.724, 8.22, 5.13], [2.519, 2.575, 10.937], [0.466, 1.57, 12.355], [7.877, 6.436, 6.764], [0.592, 8.653, 8.695], [1.717, 4.871, 10.08], [10.077, 9.801, 9.178], [9.046, 0.419, 9.664], [0.14, 7.948, 11.628], [7.444, 8.598, 12.272], [7.638, 0.006, 8.939], [7.161, 7.145, 15.131], [3.998, 9.212, 11.892], [3.407, 5.007, 6.631], [8.854, 4.558, 8.558], [0.809, 6.572, 12.174], [5.357, 8.448, 6.068], [5.072, 0.069, 14.768], [4.016, 9.436, 6.41], [0.401, 2.116, 15.627], [8.147, 7.855, 5.919], [7.968, 3.675, 6.3], [6.979, 1.038, 6.592], [7.304, 10.127, 7.413], [1.64, 2.678, 12.321], [5.297, 5.697, 10.062], [7.214, 10.07, 12.917], [4.506, 4.257, 7.546], [0.11, 7.644, 7.531], [5.345, 5.358, 8.46], [6.164, 5.766, 15.212], [3.329, 9.028, 7.858], [9.567, 7.525, 5.151], [6.842, 2.643, 6.928], [7.988, 3.407, 10.829], [10.355, 7.802, 20.04], [3.813, 7.547, 15.135], [9.491, 1.026, 12.722], [4.316, 4.569, 10.727], [0.315, 8.083, 14.884], [6.805, 5.723, 10.674], [0.611, 5.234, 11.274], [0.922, 9.079, 12.497], [1.96, 10.126, 14.688], [10.396, 3.626, 23.868], [1.738, 0.705, 16.595], [8.669, 7.964, 18.034], [10.394, 10.316, 22.343], [5.145, 9.198, 22.056], [6.919, 7.906, 19.726], [5.108, 6.936, 19.759], [5.144, 6.476, 21.857], [5.145, 3.947, 22.047], [6.892, 3.627, 23.866], [3.134, 2.249, 16.319], [8.644, 9.202, 22.05], [5.359, 1.553, 19.686], [6.894, 5.065, 22.337], [10.397, 6.432, 23.808], [10.392, 1.183, 23.82], [3.44, 2.572, 19.611], [1.643, 9.197, 22.051], [10.396, 5.264, 20.24], [3.593, 0.04, 20.044], [1.644, 7.724, 23.44], [9.125, 2.507, 18.218], [3.58, 4.242, 18.351], [8.645, 3.952, 22.054], [6.875, 0.126, 20.252], [8.964, 5.102, 18.317], [1.73, 10.042, 18.554], [6.904, 9.174, 18.06], [5.152, 1.226, 21.859], [8.644, 6.479, 21.854], [3.391, 8.872, 23.87], [6.787, 5.436, 20.043], [3.476, 5.416, 20.093], [10.447, 10.288, 16.699], [4.927, 1.424, 16.329], [1.644, 2.478, 23.445], [10.24, 9.19, 18.486], [5.144, 7.726, 23.443], [8.006, 3.254, 16.234], [1.188, 2.152, 18.086], [10.396, 5.063, 22.337], [3.395, 6.43, 23.812], [1.649, 6.474, 21.854], [10.393, 8.874, 23.867], [3.394, 10.311, 22.342], [9.16, 1.496, 16.424], [6.894, 6.433, 23.811], [6.895, 8.875, 23.869], [8.645, 1.231, 21.859], [1.691, 1.322, 19.784], [1.646, 3.944, 22.05], [7.022, 7.686, 13.592], [3.396, 3.624, 23.867], [3.395, 5.062, 22.337], [8.644, 7.729, 23.439], [5.146, 2.479, 23.441], [3.397, 1.182, 23.811], [8.611, 1.323, 19.825], [1.64, 1.224, 21.862], [7.578, 0.396, 15.746], [3.577, 10.328, 17.205], [6.895, 10.317, 22.344], [8.592, 6.625, 19.676], [2.966, 7.969, 19.457], [5.894, 2.408, 14.736], [8.645, 2.478, 23.446], [10.354, 0.074, 20.16], [7.022, 2.66, 19.858], [6.899, 1.184, 23.819], [4.947, 8.743, 18.608], [3.444, 4.88, 16.243], [1.455, 6.58, 19.583], [10.388, 6.767, 16.071], [6.494, 8.076, 16.313], [5.292, 3.119, 17.859], [1.859, 3.694, 15.233], [10.46, 3.817, 18.877], [2.581, 2.728, 13.607], [8.609, 6.594, 15.532], [6.82, 0.775, 14.186], [7.322, 3.928, 14.464], [7.94, 5.024, 12.955], [7.245, 3.949, 18.158], [3.772, 9.214, 13.899], [1.571, 4.78, 18.411], [5.887, 0.62, 17.947], [0.76, 7.388, 17.698], [9.804, 10.416, 13.916], [0.618, 5.268, 15.616], [0.013, 2.659, 20.266], [4.878, 5.966, 17.991], [8.54, 0.008, 18.252], [0.765, 4.051, 12.351], [4.576, 6.291, 16.088]]}, "structure_after_r2SCAN": {"cell_angstrom": [10.5, 10.5, 29.0], "elements": "O O O O O O Si Si O Si Si O Si Si O O O Si O O O O O Si O Si O O O O O O Si O O Si Si Si O Si O O O O Si O O O Si O O Si Si Si O Si O O O Si O Si O O O Si O O O Si O O O Hf O Hf O O Hf O O O O O Hf Hf O O O O O O Hf O Hf O O O O Hf O O O O O O Hf Hf Hf Hf O O Hf O O O Hf Hf O O O Hf O O O Hf Hf Hf O Hf O O O Hf Hf O O Hf O O O O O Hf Ti O O In Ti O O Ti In O In In O O O O O O O O O Ti", "tags": "0100101101011100000011111000011001011101100101010000111000100011111111112112211222121222121121121111222111121211222221222121222221211211121121111111111111111111111111", "positions_angstrom": [[6.141, 8.973, 7.425], [9.488, 5.605, 10.648], [9.391, 1.949, 9.185], [10.166, 5.298, 6.379], [0.789, 7.835, 10.066], [6.963, 2.756, 8.537], [8.343, 3.175, 9.256], [0.684, 9.284, 14.022], [1.742, 6.793, 5.607], [4.836, 8.681, 10.511], [8.683, 5.002, 6.985], [9.094, 0.523, 11.272], [8.086, 5.018, 11.261], [3.614, 9.554, 18.434], [5.403, 3.307, 6.58], [3.148, 7.397, 7.784], [1.824, 9.548, 8.108], [3.17, 6.574, 6.379], [3.683, 3.306, 8.557], [4.172, 9.455, 9.174], [6.49, 8.619, 10.775], [8.637, 1.846, 13.645], [9.067, 8.15, 11.695], [3.024, 3.825, 9.982], [4.517, 7.104, 10.298], [0.199, 6.823, 6.129], [8.494, 9.266, 6.701], [4.538, 7.1, 5.651], [6.724, 8.22, 5.13], [2.482, 2.542, 10.8], [0.723, 1.398, 12.454], [7.877, 6.436, 6.764], [0.592, 8.653, 8.695], [1.722, 4.882, 9.971], [10.077, 9.801, 9.178], [9.059, 0.424, 9.654], [0.196, 7.82, 11.581], [7.504, 8.551, 12.052], [7.638, 0.006, 8.939], [7.204, 6.98, 14.785], [4.149, 9.287, 11.827], [3.407, 5.007, 6.631], [8.854, 4.558, 8.558], [0.8, 6.398, 12.105], [5.357, 8.448, 6.068], [5.246, -0.081, 14.679], [4.016, 9.436, 6.41], [0.596, 2.191, 15.296], [8.147, 7.855, 5.919], [7.968, 3.675, 6.3], [6.979, 1.038, 6.592], [7.304, 10.127, 7.413], [1.578, 2.738, 12.149], [5.256, 5.701, 10.056], [7.317, 10.031, 12.7], [4.506, 4.257, 7.546], [0.11, 7.644, 7.531], [5.345, 5.358, 8.46], [6.162, 5.644, 14.857], [3.329, 9.028, 7.858], [9.567, 7.525, 5.151], [6.842, 2.643, 6.928], [8.008, 3.457, 10.8], [10.485, 7.931, 19.789], [3.85, 7.504, 14.97], [9.696, 0.952, 12.717], [4.284, 4.571, 10.718], [0.326, 8.013, 14.908], [6.763, 5.748, 10.655], [0.515, 5.173, 11.07], [1.02, 8.886, 12.484], [2.05, 10.022, 14.583], [10.603, 3.79, 23.559], [1.889, 0.799, 16.319], [9.006, 7.863, 17.499], [10.602, 10.48, 22.034], [5.352, 9.362, 21.746], [7.173, 8.001, 19.22], [5.34, 7.068, 19.438], [5.351, 6.64, 21.547], [5.352, 4.11, 21.737], [7.1, 3.791, 23.556], [3.273, 2.221, 15.739], [8.852, 9.365, 21.741], [5.578, 1.635, 19.402], [7.102, 5.229, 22.027], [10.604, 6.596, 23.499], [10.6, 1.347, 23.51], [3.658, 2.688, 19.451], [1.851, 9.36, 21.742], [10.547, 5.393, 19.913], [3.803, 0.146, 19.734], [1.851, 7.888, 23.131], [9.42, 2.418, 17.797], [3.74, 4.321, 18.205], [8.853, 4.115, 21.745], [7.039, 0.314, 20.022], [9.131, 5.135, 17.978], [1.918, 10.115, 18.258], [7.076, 9.224, 17.523], [5.36, 1.389, 21.55], [8.852, 6.643, 21.544], [3.599, 9.036, 23.561], [7.008, 5.569, 19.781], [3.702, 5.568, 19.84], [10.539, 10.513, 16.526], [5.045, 1.501, 16.112], [1.852, 2.641, 23.135], [10.451, 9.244, 18.219], [5.351, 7.889, 23.134], [7.999, 3.247, 15.984], [1.564, 2.347, 17.772], [10.604, 5.227, 22.028], [3.602, 6.594, 23.503], [1.856, 6.637, 21.545], [10.6, 9.038, 23.558], [3.602, 10.474, 22.033], [9.309, 1.596, 15.89], [7.101, 6.597, 23.502], [7.102, 9.038, 23.559], [8.853, 1.395, 21.55], [1.894, 1.431, 19.482], [1.854, 4.108, 21.741], [7.011, 7.61, 13.297], [3.603, 3.788, 23.558], [3.603, 5.226, 22.028], [8.851, 7.893, 23.129], [5.353, 2.643, 23.132], [3.604, 1.346, 23.502], [8.809, 1.364, 19.482], [1.848, 1.388, 21.552], [7.748, 0.15, 15.653], [3.756, 10.499, 16.966], [7.102, 10.48, 22.034], [8.799, 6.69, 19.345], [3.202, 8.079, 19.2], [6.037, 2.237, 14.411], [8.852, 2.642, 23.136], [10.605, 0.227, 19.859], [7.257, 2.769, 19.46], [7.106, 1.348, 23.51], [5.137, 8.82, 18.218], [3.539, 4.904, 16.122], [1.644, 6.697, 19.327], [10.262, 6.745, 16.109], [6.535, 7.906, 15.96], [5.374, 3.123, 17.552], [1.94, 3.866, 15.104], [10.655, 3.88, 18.504], [2.543, 3.321, 13.269], [8.634, 6.438, 15.201], [6.908, 0.543, 14.101], [7.333, 3.839, 14.17], [8.095, 5.064, 12.843], [7.355, 4.05, 17.827], [3.856, 9.165, 13.79], [1.786, 4.876, 18.247], [6.109, 0.663, 17.67], [1.011, 7.453, 17.525], [9.904, 10.278, 13.858], [0.548, 5.211, 15.774], [0.215, 2.787, 19.91], [5.153, 5.951, 17.746], [8.675, -0.216, 18.226], [0.348, 3.79, 11.879], [4.702, 6.282, 15.873]]}, "run_times": ["melt and quench of 2 cells with the learned potential PET-MAD, 64 runs (166 atoms): 2,006 to 6,057 s each on 4 vCPUs (AMD EPYC, Intel Xeon).", "r²SCAN relaxation, 127 runs (166 atoms): 87 to 971 s each on 16 vCPUs (AMD EPYC, Intel Xeon).", "HSE06 single point, 4 runs (166 atoms): 554 to 1,938 s each on 16 vCPUs (AMD EPYC, Intel Xeon)."]}